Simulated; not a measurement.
{"formula": "SrSeO3", "space_group": "P2_1/m", "property": "point defect", "of": {"defect": "Sr vacancy"}, "method": {"name": "r²SCAN supercell at one k-point, searched from several starting structures in PBEsol, corrected for its size, and set against HSE06's band edges", "program": "VASP 6.6.1, with our DFT code for the band edges and the permittivity, and pydefect 0.10.1 for the correction", "known_error": "This sort of defect wasn't checked systematically, but donors' levels deeper than 0.1 eV were 0.4 eV from measured ones on average, and anion vacancies' 0.6 eV; formation energies were 0.5 eV off for Schottky and Frenkel pairs, nearly all in halides, and a like calculation of neutral oxygen vacancies was 0.8 eV off."}, "notes": ["Charges from +4 to −2 were calculated, in a supercell of 60 atoms whose images lie 10.5 Å apart. There, at one mean-value k-point, away from Γ, VASP relaxed 55 defect structures with PBEsol, and then, with r²SCAN, the best at each charge that the defect held. A relaxation stops, often at its first step in the second functional, once it is predicted to gain under 4 meV more in the first or 8 meV in the second, and that gain is counted. One that runs out of steps may have up to 50 meV left. The size correction (after Kumagai and Oba) uses a static permittivity of 7.7 to 18.5 by axis.", "Only the nearest neighbours are listed, so longer bonds may be left out.", "The remaining notes are on the crystal's structure and ground state.", "The gap in r²SCAN is typically 20 to 30% too narrow, by our tests."], "caution": "Some of these results are doubtful; see the notes after them.", "structure": {"cell": {"a": 4.469, "b": 5.476, "c": 6.55, "beta": 107.23}, "sites": [["Sr", "2e", 0.1563, 0.25, 0.2997], ["Se", "2e", 0.4326, 0.25, 0.8422], ["O", "2e", 0.8275, 0.25, 0.8899], ["O", "4f", 0.3222, 0.0103, 0.6708]], "relaxed_in": "r²SCAN", "starting_structure": "a measured one from the Crystallography Open Database"}, "values": {"stable_charges": null, "transition_levels": null, "formation_energy_with_fermi_level_at_valence_band_top_eV": null, "formation_energy_with_fermi_level_in_mid_gap_eV": null}, "ground_state": {"method": "r²SCAN", "program": "our DFT code", "energy_above_hull_meV_per_atom": 0, "magnetic_order": "none"}, "notes_on_the_results": {"notes": ["The band edges are HSE06's, by our DFT code, 5.1 eV apart. Aligned by the mean electrostatic potential, HSE06's valence-band top lies 0.60 eV below r²SCAN's, and its conduction-band bottom 0.34 eV above r²SCAN's, whose gap is 4.21 eV with the supercell's settings. Unless it is said below, a deep level stays put while those edges move, so its depth changes by that edge's shift.", "The defect's levels aren't settled, since at a charge of +4 and +2 the whole cell rearranged. Started from the same rearrangement, the perfect supercell gains nothing that matters in PBEsol, so the rearrangement is the defect's own, and reaches too far for this cell.", "The study goes on without counting those runs of the defect, so none of the numbers below is settled. That leaves no calculated state at a charge of +4, though one there may be stable. It may lie far lower, so any formation energy below may be far too high, and any charge beyond those that were calculated is a guess. As the Fermi level rises through the gap, the defect's charge goes from +2 to −1, then −2. (+2/−1) isn't settled: at a charge of 0, a further hole may well be held like the one before it, but this method can't show by how much. The charge of +2 may not be stable at all, since the state at a charge of 0 may lie lower. (−1/−2) lies 1.76 eV above the valence-band top and 3.39 eV below the conduction-band bottom: its hole traps itself on and around one Se (one with 3 O neighbours). That comes from the closed shell's own orbital, counted from the band edge, which avoids the self-interaction that spreads such a carrier. This level moves with that edge, so HSE06's shift is no part of its depth. In our tests a carrier that spreads this far over its neighbours came out 0.2 to 0.3 eV too deep in a cell of the usual size.", "At a charge of −2, its 9 nearest O (at first 2.62 to 3.02 Å away) move by 0.1 to 0.4 Å outwards. At a charge of +2, one O atom nearby moves 2.9 Å, into the empty site, and then has 2 O at 1.39 to 1.50 Å. At a charge of −1 the defect has the trapped hole. 27% of its orbital is on one Se, with 64% in all on three O nearby. The Se's 3 bonds to O, of 1.69 to 1.72 Å, shorten by 0.04 Å.", "Formation energy, not settled: 0.72 eV with the Fermi level in mid-gap (3.01 eV at the valence-band top and −4.43 eV at the conduction-band bottom), under the conditions of growth that favour the defect most, with a chemical potential, counted from the element at 0 K, of −6.76 eV for Sr, in equilibrium with O₂ gas at 1000 K and 1 bar and solid SrSe₂O₅ from the Materials Project. Under the conditions that favour it least, it costs 2.65 eV more. Where the energy is below zero, the defect would form until it had moved the Fermi level.", "At a charge of −1 the defect can capture an electron from the conduction-band bottom, which frees 3.39 eV. Its luminescence isn't settled, since its levels aren't, so these numbers are only for information. The atoms then move, by 5.1 amu^½ Å in mass-weighted distance, and give 0.99 eV to phonons, so the emission peaks at 2.40 eV. Of that relaxation, 0.22 eV is the correction for the cell's size, mostly for the ions' polarisation beyond it. The motion and its forces are only those within the cell. By the forces that set off that motion, the phonons' mean energy is 58 meV, and so the Huang–Rhys factor is 17. That makes the band 0.56 eV wide at half its height in the cold, and 0.63 eV at 300 K. The two states' parabolas cross 1.5 eV up, which is the classical barrier to capture without light. Any error in HSE06's gap passes into these energies.", "At a charge of +4, +3, +2, +1 and 0 at least one starting structure didn't settle, or rearranged the whole cell, and is left out. At a charge of 0 or above, the vacancy's holes can bond the anions around it in many ways. So further starting structures brought those anions together, or moved one towards the empty site. The most promising new structures, if any, were also relaxed in r²SCAN, and count where it finds them clearly lower. A still lower one isn't ruled out.", "These further numbers aren't settled. States at a charge of +4 and +2 aren't counted, since the whole cell rearranged. A state at a charge of 0 isn't counted, since this method can't put a further, loosely held hole on the same footing as the trapped first one. If they are counted, then by r²SCAN's own states, at +4, +3, +2, +1, 0, −1 and −2, without the trapped one, (+4/+2) lies 0.12 eV above the valence-band top, (+2/0) lies 0.45 eV above the valence-band top and (0/−1) lies 1.15 eV above the valence-band top."]}, "run_times": {"this_property": ["Our DFT code, r²SCAN single point (10 atoms, 60 k-points): 7 s on 4 vCPUs (AMD EPYC).", "Our DFT code, HSE06 single point with band energies (10 atoms, 36 k-points, bands at 2 k-points): 23 s on 16 vCPUs (AMD EPYC).", "Our DFT code, r²SCAN single point with band energies (10 atoms, 144 k-points, bands at 4 k-points): 6 s on 4 vCPUs (AMD EPYC).", "Our DFT code, r²SCAN DFPT Γ-point phonons, permittivity and Born charges with their ground state (10 atoms, 60 k-points, further k-points of its own for the field's response): 18 s on 16 vCPUs (AMD EPYC).", "pydefect, finite-size charge corrections, 55 runs: 1 to 4 s each on 4 vCPUs, summing to 2.1 min.", "Its runs, timed or not, include those on the perfect crystal, and any on an element, but not those behind its hull of competing phases."]}}